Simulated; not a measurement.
{"formula": "K2CeAs2O6", "space_group": "P-3m1", "property": "band gap", "method": {"name": "HSE06, without phonons or spin–orbit coupling, but for the values that name the coupling", "program": "dft", "known_error": "In our three tests on gaps that end in an empty f level, HSE06 without spin–orbit coupling lay 0 to 1.1 eV above the measured optical gap."}, "structure": {"cell": {"a": 5.938, "c": 6.94}, "sites": [["K", "2d", "1/3", "2/3", 0.184], ["Ce", "1a", 0, 0, 0], ["As", "2d", "1/3", "2/3", 0.7027], ["O", "6i", 0.1826, 0.8174, 0.8238]], "relaxed_in": "r²SCAN", "starting_structure": "a calculated one from the Alexandria database"}, "values": {"band_gap_eV": 3.03, "gap_type": "direct", "valence_top_at": "L", "conduction_bottom_at": "L", "least_direct_gap_eV": 3.03, "band_gap_with_spin_orbit_eV": 2.95}, "ground_state": {"method": "r²SCAN", "program": "dft", "energy_above_hull_meV_per_atom": 34, "band_gap_eV": 1.73, "magnetic_order": "none"}, "notes_on_the_results": {"notes": ["The conduction bands are as low at A, to within 0.01 eV.", "The gap with spin–orbit coupling is HSE06's, less the 0.08 eV that the coupling takes from the gap in r²SCAN on this structure.", "The remaining notes are on the crystal's structure and ground state.", "The crystal's relaxation began in space group C2/m with 11 atoms in the primitive cell, and ended within 0.03 Å of the higher symmetry of space group P-3m1."]}, "run_times": {"this_property": ["HSE06 single point with band energies (11 atoms, 48 k-points, bands at 4 k-points): 95 s on 16 vCPUs (Intel Xeon).", "r²SCAN+SOC single point with band energies (11 atoms, 48 k-points, with a search for the band edges over many further k-points): 10 s on 16 vCPUs (Intel Xeon).", "Together these used 28 vCPU-minutes.", "Of these, the runs added for a study of the band edges with spin–orbit coupling (methods run: r²SCAN+SOC) used 2.7 vCPU-minutes.", "A calculation may also rest on runs that weren't added for it."]}}